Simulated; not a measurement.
{"formula": "YPdScSe3", "space_group": "Cmcm", "property": "spin–orbit splittings at the band edges", "method": {"name": "r²SCAN with spin–orbit coupling", "program": "our DFT code", "known_error": "In our tests on 11 semiconductors with no atom heavier than tellurium, r²SCAN's split-off energies were typically 5% under the measured ones (in Carrier and Wei, arXiv:cond-mat/0403409), while its gaps are usually too narrow, and its spin splittings have had only one test against measurement (Sakano et al., arXiv:1205.3005)."}, "notes": ["The bands, and so the gap, were made self-consistent with spin–orbit coupling, with no atom moved.", "The crystal has an inversion, which with time reversal keeps every level twofold, so no band's spins are split."], "caution": "The crystal's structure or ground state is in some doubt; see the notes after the results.", "values": {"r²SCAN_gap_without_the_coupling_eV": 0.35, "r²SCAN_gap_with_the_coupling_eV": 0.33, "valence_top_at": "Γ", "conduction_bottom_at": "Γ", "valence_spin_splitting_meV": 0, "valence_spin_splitting_coefficient_α_eV_Å": 0, "conduction_spin_splitting_meV": 0, "conduction_spin_splitting_coefficient_α_eV_Å": 0}, "structure": {"cell": {"a": 3.865, "b": 13.064, "c": 10.003}, "sites": [["Y", "4c", 0, 0.2356, 0.25], ["Pd", "4c", 0, 0.5293, 0.25], ["Sc", "4a", 0, 0, 0], ["Se", "4c", 0, 0.8983, 0.25], ["Se", "8f", 0, 0.3527, 0.5538]], "relaxed_in": "r²SCAN", "starting_structure": "a calculated one from the Open Quantum Materials Database"}, "ground_state": {"method": "r²SCAN", "program": "our DFT code", "energy_above_hull_meV_per_atom": 106, "magnetic_order": "none"}, "repeats": [{"of": "a study of the band edges with spin–orbit coupling", "report": ["VASP calculated the crystal again in r²SCAN with spin–orbit coupling, self-consistently and with no atom moved. VASP's levels were taken at the k-points of our DFT code's edges. The bands without the coupling are our DFT code's.", "Band gap with the coupling: 0.34 eV, direct, at Γ.", "Without the coupling, neither edge is a threefold level that lies clear of the other bands, so no split-off energy is given.", "The crystal has an inversion, which with time reversal keeps every level twofold, so no band's spins are split."]}], "notes_on_the_results": {"notes": ["Without the coupling, neither edge is a threefold level that lies clear of the other bands, so no split-off energy is given.", "The remaining notes are on the crystal's structure and ground state.", "In r²SCAN, a gap as narrow as this crystal's is often half the real one, or less."]}, "run_times": {"this_property": ["Our DFT code, r²SCAN+SOC single point with band energies (12 atoms, 81 k-points, with a search for the band edges over many further k-points): 42 s on 16 vCPUs (Intel Xeon)."]}}